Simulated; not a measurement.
{"formula": "LiBiB2O5", "space_group": "C2/c", "property": "band gap", "method": {"name": "HSE06, without phonons or spin–orbit coupling, but for the values that name the coupling", "program": "dft", "known_error": "In our tests on 56 compounds of Tl, Pb or Bi, HSE06 without spin–orbit coupling missed the measured gap by 0.5 eV on average, and was usually too wide."}, "notes": ["HSE06's band edges were sought on its k-mesh, at points where the ground state's bands lie at or near their edges, and where its own levels pointed to a narrower gap. So a place that symmetry doesn't fix is usually taken from those bands, and is only rough.", "The change that spin–orbit coupling makes to the gap is from HSE06 made self-consistent with it.", "In our tests on 16 gaps under 4 eV, HSE06 with the coupling was 0.2 eV narrower than measured on average, and it can be 1 eV narrower in an ionic crystal.", "Coordinates of k are in the reciprocal axes of the conventional cell."], "caution": "The crystal's structure or ground state is in some doubt; see the notes after the results.", "structure": {"cell": {"a": 7.492, "b": 9.655, "c": 6.361, "beta": 111.02}, "sites": [["Li", "4e", 0, 0.0887, 0.25], ["Bi", "4e", 0, 0.7568, 0.25], ["B", "8f", 0.1581, 0.3741, 0.2384], ["O", "4e", 0, 0.4466, 0.25], ["O", "8f", 0.1369, 0.2427, 0.1512], ["O", "8f", 0.1648, 0.0672, 0.691]], "relaxed_in": "r²SCAN", "starting_structure": "a calculated one from the Alexandria database"}, "values": {"band_gap_eV": 4.81, "gap_type": "indirect", "valence_top_at": "near k = (0.23, 1, −0.15)", "conduction_bottom_at": "zone-boundary point k = (0.5, 0.5, −0.5)", "least_direct_gap_eV": 4.94, "least_direct_gap_at": "zone-boundary point k = (0.5, 0.5, −0.5)", "band_gap_with_spin_orbit_eV": 4.36, "least_direct_gap_with_spin_orbit_eV": 4.49}, "ground_state": {"method": "r²SCAN", "program": "dft", "energy_above_hull_meV_per_atom": 53, "band_gap_eV": 3.99, "band_gap_with_spin_orbit_eV": 3.55, "magnetic_order": "none"}, "notes_on_the_results": {"notes": ["The remaining notes are on the crystal's structure and ground state.", "Another structure of this formula, one from the Materials Project in space group P2_1/c, lies 9 meV per atom below the crystal."]}, "run_times": {"this_property": ["HSE06 single point with band energies, 2 runs (18 atoms, 3×3×3 k-mesh): 6 s (bands at 2 k-points) and 7 s (bands at 5 k-points) on 16 vCPUs (AMD EPYC).", "HSE06+SOC single point with band energies (18 atoms, 3×3×3 k-mesh, bands at 2 k-points): 3.2 min on 16 vCPUs (Intel Xeon).", "Together these used 55 vCPU-minutes."]}}